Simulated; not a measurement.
{"formula": "BaSrSnSe4", "space_group": "Ama2", "property": "electronic permittivity and Born charges", "method": {"name": "HSE06 perturbation theory, with the ions held, on the structure from r²SCAN+rVV10", "program": "dft", "known_error": "In our tests of HSE06 on 19 crystals without moments, the electronic permittivity was typically 2% from the measured one, and at worst 35% too low."}, "notes": ["The indices and the reflectance, at normal incidence, hold well below the gap and above the vibrations, and the polarisability is by Clausius and Mossotti's relation. A single permittivity is a mean over directions, and the single index and the reflectance follow from the mean electronic permittivity. The principal indices are listed lowest first, and the birefringence is their spread.", "Tensors have x along a and y in the plane of a and b, and a Born tensor is that of the atom at its site's listed position, with a row for each direction of the field. An element's sites are numbered in the structure's order.", "The values leave out spin–orbit coupling.", "The remaining notes are on the crystal's structure and ground state.", "The gap in r²SCAN+rVV10 is typically 20 to 30% too narrow, by our tests.", "With spin–orbit coupling a gap in r²SCAN+rVV10 is usually too narrow, so it needn't be nearer the real one than the gap without."], "caution": "Some of these results are doubtful; see the notes after them.", "structure": {"cell": {"a": 10.942, "b": 10.936, "c": 7.542}, "sites": [["Ba", "4a", 0, 0, 0], ["Sr", "4b", 0.25, 0.1944, 0.4575], ["Sn", "4b", 0.25, 0.2788, 0.9792], ["Se", "4b", 0.25, 0.0758, 0.8113], ["Se", "4b", 0.25, 0.4396, 0.7395], ["Se", "8c", 0.0605, 0.2785, 0.1739]], "relaxed_in": "r²SCAN+rVV10", "starting_structure": "a calculated one, made by putting other elements into a structure from the Materials Project or the Crystallography Open Database and relaxing it with the learned potential PET-OMat"}, "values": {"electronic_permittivity": 5.28, "refractive_index": 2.3, "principal_refractive_indices": [2.263, 2.294, 2.336], "birefringence": 0.073, "reflectance_below_the_gap": 0.155, "electronic_polarisability_Å3_per_formula_unit": 31.7, "electronic_permittivity_tensor": [[5.26, 0, 0], [0, 5.12, 0], [0, 0, 5.46]], "born_charges_e": [{"site": "Ba", "mean": 2.63, "tensor": [[2.93, 0.33, 0], [0.16, 2.67, 0], [0, 0, 2.29]]}, {"site": "Sr", "mean": 2.53, "tensor": [[2.18, 0, 0], [0, 2.25, 0.26], [0, -0.18, 3.16]]}, {"site": "Sn", "mean": 2.83, "tensor": [[2.74, 0, 0], [0, 2.78, -0.01], [0, -0.25, 2.98]]}, {"site": "Se1", "mean": -2.14, "tensor": [[-1.99, 0, 0], [0, -2.1, 0.13], [0, 0.19, -2.33]]}, {"site": "Se2", "mean": -1.91, "tensor": [[-1.64, 0, 0], [0, -2.23, 0.11], [0, 0.12, -1.87]]}, {"site": "Se3", "mean": -1.97, "tensor": [[-2.11, -0.05, 0.16], [-0.02, -1.68, -0.32], [0.02, -0.23, -2.11]]}]}, "ground_state": {"method": "r²SCAN+rVV10", "program": "dft", "energy_above_hull_meV_per_atom": 20, "magnetic_order": "none"}, "notes_on_the_results": {"notes": ["Those differ slightly, which adds to the error of any difference between the runs, and can by itself fail a check.", "The field's k-mesh was a little too coarse. So HSE06's response is corrected by two thirds of the change that r²SCAN shows from that mesh to a converged one, since HSE06's electronic permittivity changed by about that share in our tests. Uncorrected, the mean electronic permittivity is 5.19.", "The structure's stability wasn't tested in HSE06. In r²SCAN+rVV10 a vibration at Γ is imaginary, at 25i cm⁻¹."]}, "run_times": {"this_property": ["HSE06 single point (14 atoms, 16 k-points): 23 s on 16 vCPUs (AMD EPYC).", "HSE06 DFPT permittivity and Born charges with their ground state (14 atoms, 16 k-points): 15 min on 32 vCPUs (AMD EPYC).", "r²SCAN DFPT permittivity and Born charges with their ground state (14 atoms, 16 k-points): 1.9 min on 16 vCPUs (AMD EPYC).", "r²SCAN DFPT permittivity and Born charges with their ground state (14 atoms, 32 k-points, further k-points of its own for the field's response): 27 s on 16 vCPUs (AMD EPYC).", "Together these used 8.9 vCPU-hours."]}}